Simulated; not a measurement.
{"property": "adsorption energy", "adsorbate": "SiMe3(NMe2)", "adsorbate_name": "(dimethylamino)trimethylsilane", "adsorbate_formula": "C5H15NSi", "surface": "bare TiC(100)", "series": ["Adsorption of SiMe3(NMe2) on the bare (100) faces of cubic nitrides and carbides, changing the compound"], "definition": "The energy of the slab with one adsorbate, less those of the relaxed clean slab and the free adsorbate, so that a negative one means binding. It has no zero-point, thermal or spin–orbit term.", "method": "Plane-wave PAW DFT, with a dipole correction and Gaussian smearing of 0.2 eV, extrapolated to none. r²SCAN+rVV10 relaxed the slabs at a cutoff of 570 eV with a shifted 2×2 mesh, and their energies are single points with a Γ-centred 3×3 mesh. rev-vdW-DF2 and vdW-DF2 each relaxed the lowest structure and its references again, with no search of its own (so a looser form may be lower in it) and with the slab scaled to its own lattice, at 510 eV (570 for vdW-DF2). The free adsorbate is in a box, at Γ with 0.01 eV of smearing, relaxed from a conformer that the learned potential OrbMol chose. The DFT code's cutoffs are the middle of a smooth edge, and its single points have its search for lower electronic states. The slab's runs have no spin.", "slab": "The slab was cut from the bulk crystal, with 4 atomic layers. The lowest 2 are held at the bulk's places. Its cell has 52 Ti and 52 C, and one adsorbate on one side, which is 0.82 per nm².", "search": "The learned potential PET-MAD with D3 and another learned potential proposed poses from 240 starts and 48 further moves. DFT took a few steps in 10 trials, and went on to relax 3. The search was for the whole molecule, and didn't look for its reactions, whose products may lie much lower. Starts were put in contact, so a barrier may lie between the gas and a structure here.", "known_errors": "Against 5 measured energies of small molecules on RuO₂, IrO₂ and TiN, r²SCAN+rVV10 failed our check. It missed them by 0.47 eV on average (41% of their mean), mostly binding too strongly. The other methods' errors in the energies were 31% in rev-vdW-DF2, 17% in vdW-DF2 and 36% in RPBE. None of those adsorbates had Si. Against the RPA on its own structures, on Cu, Ru, Mo and TiN, r²SCAN+rVV10 bound molecules more strongly by 0.42 eV on average (44%, in 38 cases), and atoms and radicals by 0.45 eV (12%, in 17). rev-vdW-DF2 did so by 21% and 13%. In 70 random cases, two searches that were at least as thorough as this one differed by over 0.05 eV in five (by up to 1.2 eV, or about 50%), and in a sixth only one of them found a minimum with the molecule whole. So a lower structure is missed in a few per cent or more. In 25 cases, 1.3 to 2 times the area moved the energy by 0.02 eV on average (1%), and 0.19 at most. On ten metallic faces two more held layers moved CO's and O's energies by 0.06 eV on average (2%), and by 0.13 at most.", "adsorption_energy_eV": {"r²SCAN+rVV10": -1.09, "rev-vdW-DF2": -0.95, "vdW-DF2": -0.72}, "agreement": "The 3 functionals agree on the sign. They span 0.37 eV, or 34% of r²SCAN+rVV10's value.", "log10_of_the_desorption_rate_per_s": {"about": "Only an estimate, which takes the binding energy for the barrier. Its prefactor of 1e16 per second is assumed, and could be off by two or three powers of ten. Each 0.1 eV of error in the energy is about another, and r²SCAN+rVV10 mostly binds too strongly, so the true rate is probably higher, and may lie outside the range. A reaction may come first.", "150 °C": {"r²SCAN+rVV10": 3, "range_over_the_functionals": [3, 7]}, "300 °C": {"r²SCAN+rVV10": 6, "range_over_the_functionals": [6, 10]}}, "in_r²SCAN+rVV10": {"geometry": {"about": "A bond here is a distance within 0.4 Å of the sum of two covalent radii, or 0.3 Å with H.", "binding": "Its N is bonded to 1 Ti of the surface.", "bonds_to_the_surface": {"adsorbate N (which had bonds to 2 C and 1 Si) to surface Ti (which had 5 C among its neighbours)": {"ang": [2.56], "bond_index_ICOBI": [0.22]}}, "height_of_its_lowest_N_over_the_outermost_C_and_Ti_ang": 2.6, "its_most_changed_bonds_free_and_adsorbed_ang": {"Si–N": [[1.735, 1.797]], "C–N": [[1.449, 1.477], [1.449, 1.477]]}, "angles_free_and_adsorbed_deg": {"at its bonded N": [[111.6, 120.0, 120.1], [106.8, 110.4, 110.4]]}, "largest_move_in_the_slab_but_for_H_ang": {"Ti": 0.12}, "shortest_distance_to_its_periodic_images_ang": 5.62}, "parts_of_the_energy_eV": {"straining_the_slab": 0.1, "straining_the_adsorbate": 0.31, "between_its_periodic_images_without_the_slab": 0.0, "joining_the_two_in_those_shapes": -1.5}, "rVV10's_term_within_the_whole_eV": -0.63, "bader_charges_e": {"net_on_the_adsorbate's_atoms": -0.07, "at_its_closest_bonds_before_and_after": {"adsorbate N (which had bonds to 2 C and 1 Si)": [-1.51, -1.46], "surface Ti (which had 5 C among its neighbours)": [1.78, 1.82]}}, "dipole_of_the_free_adsorbate_debye": 0.21, "work_function_clean_and_covered_eV": [4.51, 3.74], "d_band_centre_of_the_clean_site_from_the_fermi_level_eV": {"Ti": 1.78}, "other_relaxed_structures": [{"binding": "Its H is near enough to the surface's Ti for a long or partial bond.", "closest_bonds": ["adsorbate H (which had bonds to 1 C) to surface Ti (which had 5 C among its neighbours), 2.31 Å"], "energy_from_the_same_zero_eV": -0.68}], "structure": {"about": "In Å, from the slab's nearest atom, with z along the outward normal.", "cell_ang": [[11.016, 0.0, 0.0], [0.0, 11.016, 0.0], [0.0, 0.0, 28.0]], "adsorbate": ["Si 1.94 1.33 3.52", "C 1.88 1.64 5.37", "H 0.90 2.00 5.71", "H 2.07 0.69 5.88", "H 2.64 2.35 5.71", "C 0.56 0.13 3.12", "H 0.01 -0.16 4.02", "H 0.93 -0.79 2.65", "H -0.17 0.59 2.44", "C 3.67 0.75 3.12", "H 3.68 -0.24 2.64", "H 4.29 0.69 4.02", "H 4.18 1.46 2.44", "C 0.31 3.42 3.03", "N 1.63 2.87 2.65", "C 2.64 3.89 3.03", "H -0.49 2.73 2.77", "H 0.15 4.36 2.49", "H 0.26 3.65 4.10", "H 3.64 3.55 2.77", "H 2.60 4.12 4.10", "H 2.42 4.82 2.49"], "nearest_atoms_of_the_slab": ["Ti 0.00 0.00 0.00", "Ti 4.24 0.85 0.00", "Ti 1.69 2.55 0.11", "C 1.27 4.68 0.08", "Ti 3.39 5.09 -0.02", "Ti -0.85 4.24 -0.02", "C 3.83 2.97 0.10", "C -0.44 2.12 0.10", "C 4.66 -1.27 0.09", "C 0.42 -2.12 0.09", "C 2.12 0.42 0.10", "C 6.36 1.27 0.10", "C -2.12 -0.42 0.10", "Ti 2.54 -1.69 -0.02", "C -1.27 6.36 0.10", "C 2.97 7.21 0.10", "Ti 0.85 6.78 -0.02", "Ti 5.93 3.39 -0.02", "Ti -2.54 1.70 -0.02", "C 5.51 5.51 0.10", "C -2.97 3.82 0.10"]}}, "as_the_other_functionals_relaxed_it": {"rev-vdW-DF2": {"lattice_longer_by_percent": 0.0, "bond_from_its_N_to_Ti_ang": 2.59}, "vdW-DF2": {"lattice_longer_by_percent": 2.0, "binding": "Its N is near enough to the surface's Ti for a long or partial bond.", "distance_from_its_N_to_Ti_ang": 2.95}}, "orbital_levels_from_the_vacuum_eV": {"about": "An empty level within 1.2 eV of the vacuum is left out.", "r²SCAN+rVV10": {"free_adsorbate": {"highest_filled": -4.97}}}, "runs_below": "They are those on the slab with its adsorbate, and any that ran out of memory. The references' had like inputs, and are left out with their warnings. The first steps were stopped after six on purpose, which the DFT code can call a failure.", "run_times": ["relaxations with a learned potential, and not DFT (126 atoms): 49 s on one shared H100.", "search for poses with the learned potential PET-MAD-S 1.6.0 and D3 (126 atoms): 1,571 s on 16 vCPUs (AMD EPYC).", "r²SCAN+rVV10 first steps from several poses in the DFT code, 3 runs (126 atoms): 723 to 1,589 s each on 8 vCPUs (AMD EPYC, Intel Xeon).", "r²SCAN+rVV10 relaxation, 2 runs (126 atoms): 388 to 841 s each on 8 vCPUs (AMD EPYC, Intel Xeon).", "r²SCAN+rVV10 single point, 2 runs (126 atoms): 439 to 1,178 s each on 16 vCPUs (Intel Xeon).", "rev-vdW-DF2 relaxation (126 atoms): 184 s on 8 vCPUs (AMD EPYC).", "rev-vdW-DF2 single point (126 atoms): 188 s on 16 vCPUs (Intel Xeon).", "vdW-DF2 relaxation (126 atoms): 717 s on 8 vCPUs (AMD EPYC).", "vdW-DF2 single point (126 atoms): 91 s on 16 vCPUs (AMD EPYC).", "run in the DFT code that needed more memory: 390 s on 8 vCPUs (AMD EPYC)."]}